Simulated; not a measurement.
{"material": "amorphous B₀.₆Ba₀.₄O₁.₃ on GaN", "family": "amorphous insulators on GaN and silicon carbide", "design": {"channel": "GaN", "host": "B", "guest": "Ba", "share": 0.4, "nitrogen": 0}, "what": "one periodic stack of amorphous B₀.₆Ba₀.₄O₁.₃ and GaN(0001), with two interfaces", "formula": "Ba20Ga120B30H18N120O74", "method": "Quenched from the melt with the learned potential PET-MAD, and partly relaxed in r²SCAN with the channel's inner planes held. The barriers use this stack's line-up, HSE06 edges for the channel, and dielectric-dependent PBE0 edges for the vibrating glass. The channel is two mirrored halves, whose backs are capped with hydrogen and face each other across a gap.", "check_against_measurements": {"summary": "Barriers for holes were compared with 18 photoemission values from three groups, mostly of simple oxides on GaN. A change of insulator within one group's values was 0.63 eV off, against 1.03 eV for predicting no change, but among the metal oxides alone it was hardly better than predicting no change. Barriers for electrons failed the same check (1.6 eV off, no better than no change), and oxynitrides, the interface's own dipole and the other properties are unchecked.", "properties": {"barrier for holes": {"bar": "missed, with an error in a change of 0.63 eV, where 0.5 was allowed and predicting no change gives 1.03", "least_change_taken_as_resolved": "0.65 eV"}}, "failed": {"barrier for electrons": "an error in a change of 1.63 eV, against a bar of 0.50 and 1.60 for predicting no change"}}, "known_limit": "Against 12 measured cases on GaN and SiC, ten of this method's conduction edges were within about 0.8 eV, as often high as low. MgO's was about 3 eV too low, and that of an oxide of Al and Ti 1.5 eV too high. So a change in the barrier for electrons between insulators was no better than predicting none.", "caveats": ["By our own rule, a cell is partly crystallised if its cations' strongest Bragg peak is over half a perfect crystal's. Glassy ones have 0.15 to 0.4 of it, and some lie between.", "The hybrid's gaps of these glasses can miss those of real films by about 2 eV either way. Silica's is 9.9 eV against a measured 8.9 (Afanas'ev and Stesmans, 2000), and MgO's barriers on GaN are 2.3 eV for holes and 0.1 for electrons, against a measured 1.2 and 2.8 (Supardan and colleagues, 2019)."], "quench_ps": 13.8, "partly_crystallised": false, "strongest_bragg_peak_of_the_cations": 0.201, "barriers_ev": {"electrons": 2.111, "holes": 1.669}, "r2scan_gap_at_one_k_point_ev": 1.915, "largest_force_left_ev_angstrom": 0.266, "structure_from_learned_potential": {"lattice_angstrom": [[9.567, 5.524, 0.0], [-9.567, 5.524, 0.0], [0.0, 0.0, 52.387]], "sites_fractional": [["Ga", 0.0009, 0.5002, 0.5336], ["Ga", 0.1722, 0.837, 0.5391], ["Ga", 0.0004, 0.0, 0.5397], ["Ga", 0.1682, 0.3334, 0.5342], ["Ga", 0.3329, 0.6666, 0.5291], ["Ga", 0.3379, 0.1717, 0.5354], ["Ga", 0.503, 0.4953, 0.5372], ["Ga", 0.6652, 0.8347, 0.5348], ["Ga", 0.5047, 0.0018, 0.535], ["Ga", 0.6713, 0.3368, 0.5344], ["Ga", 0.8352, 0.664, 0.5357], ["Ga", 0.8391, 0.17, 0.535], ["N", 0.1673, 0.6688, 0.5231], ["N", 0.3373, 0.0032, 0.5242], ["N", 0.1671, 0.1657, 0.5241], ["N", 0.3382, 0.5008, 0.5238], ["N", 0.4988, 0.8335, 0.5219], ["N", 0.504, 0.3346, 0.5223], ["N", 0.6664, 0.6662, 0.5246], ["N", 0.8345, 0.0004, 0.524], ["N", 0.6714, 0.1692, 0.5233], ["N", 0.8374, 0.5019, 0.522], ["N", 0.0031, 0.8339, 0.5252], ["N", 0.0035, 0.335, 0.5213], ["Ga", 0.165, 0.6676, 0.4855], ["Ga", 0.3333, 0.0001, 0.4867], ["Ga", 0.1659, 0.1652, 0.4866], ["Ga", 0.3343, 0.4984, 0.4855], ["Ga", 0.5014, 0.835, 0.4848], ["Ga", 0.5003, 0.3332, 0.4858], ["Ga", 0.6666, 0.6661, 0.4867], ["Ga", 0.8349, 0.0006, 0.4866], ["Ga", 0.6678, 0.1675, 0.486], ["Ga", 0.8335, 0.5004, 0.4854], ["Ga", 0.0008, 0.8341, 0.4874], ["Ga", 0.0, 0.3332, 0.4851], ["N", 0.0, 0.5, 0.4738], ["N", 0.1667, 0.8333, 0.4738], ["N", 0.0, 0.0, 0.4738], ["N", 0.1667, 0.3333, 0.4738], ["N", 0.3333, 0.6667, 0.4738], ["N", 0.3333, 0.1667, 0.4738], ["N", 0.5, 0.5, 0.4738], ["N", 0.6667, 0.8333, 0.4738], ["N", 0.5, 0.0, 0.4738], ["N", 0.6667, 0.3333, 0.4738], ["N", 0.8333, 0.6667, 0.4738], ["N", 0.8333, 0.1667, 0.4738], ["Ga", 0.0, 0.5, 0.4364], ["Ga", 0.1667, 0.8333, 0.4364], ["Ga", 0.0, 0.0, 0.4364], ["Ga", 0.1667, 0.3333, 0.4364], ["Ga", 0.3333, 0.6667, 0.4364], ["Ga", 0.3333, 0.1667, 0.4364], ["Ga", 0.5, 0.5, 0.4364], ["Ga", 0.6667, 0.8333, 0.4364], ["Ga", 0.5, 0.0, 0.4364], ["Ga", 0.6667, 0.3333, 0.4364], ["Ga", 0.8333, 0.6667, 0.4364], ["Ga", 0.8333, 0.1667, 0.4364], ["N", 0.1667, 0.6667, 0.4242], ["N", 0.3333, 1.0, 0.4242], ["N", 0.1667, 0.1667, 0.4242], ["N", 0.3333, 0.5, 0.4242], ["N", 0.5, 0.8333, 0.4242], ["N", 0.5, 0.3333, 0.4242], ["N", 0.6667, 0.6667, 0.4242], ["N", 0.8333, 1.0, 0.4242], ["N", 0.6667, 0.1667, 0.4242], ["N", 0.8333, 0.5, 0.4242], ["N", 0.0, 0.8333, 0.4242], ["N", 1.0, 0.3333, 0.4242], ["Ga", 0.1667, 0.6667, 0.3869], ["Ga", 0.3333, 1.0, 0.3869], ["Ga", 0.1667, 0.1667, 0.3869], ["Ga", 0.3333, 0.5, 0.3869], ["Ga", 0.5, 0.8333, 0.3869], ["Ga", 0.5, 0.3333, 0.3869], ["Ga", 0.6667, 0.6667, 0.3869], ["Ga", 0.8333, 1.0, 0.3869], ["Ga", 0.6667, 0.1667, 0.3869], ["Ga", 0.8333, 0.5, 0.3869], ["Ga", 0.0, 0.8333, 0.3869], ["Ga", 1.0, 0.3333, 0.3869], ["N", 0.0, 0.5, 0.3746], ["N", 0.1667, 0.8333, 0.3746], ["N", 0.0, 0.0, 0.3746], ["N", 0.1667, 0.3333, 0.3746], ["N", 0.3333, 0.6667, 0.3746], ["N", 0.3333, 0.1667, 0.3746], ["N", 0.5, 0.5, 0.3746], ["N", 0.6667, 0.8333, 0.3746], ["N", 0.5, 0.0, 0.3746], ["N", 0.6667, 0.3333, 0.3746], ["N", 0.8333, 0.6667, 0.3746], ["N", 0.8333, 0.1667, 0.3746], ["Ga", 0.0, 0.5, 0.3373], ["Ga", 0.1667, 0.8333, 0.3373], ["Ga", 0.0, 0.0, 0.3373], ["Ga", 0.1667, 0.3333, 0.3373], ["Ga", 0.3333, 0.6667, 0.3373], ["Ga", 0.3333, 0.1667, 0.3373], ["Ga", 0.5, 0.5, 0.3373], ["Ga", 0.6667, 0.8333, 0.3373], ["Ga", 0.5, 0.0, 0.3373], ["Ga", 0.6667, 0.3333, 0.3373], ["Ga", 0.8333, 0.6667, 0.3373], ["Ga", 0.8333, 0.1667, 0.3373], ["N", 0.1667, 0.6667, 0.3251], ["N", 0.3333, 1.0, 0.3251], ["N", 0.1667, 0.1667, 0.3251], ["N", 0.3333, 0.5, 0.3251], ["N", 0.5, 0.8333, 0.3251], ["N", 0.5, 0.3333, 0.3251], ["N", 0.6667, 0.6667, 0.3251], ["N", 0.8333, 1.0, 0.3251], ["N", 0.6667, 0.1667, 0.3251], ["N", 0.8333, 0.5, 0.3251], ["N", 0.0, 0.8333, 0.3251], ["N", 1.0, 0.3333, 0.3251], ["H", 0.3333, 1.0, 0.3056], ["H", 0.1667, 0.1667, 0.3056], ["H", 0.3333, 0.5, 0.3056], ["H", 0.5, 0.8333, 0.3056], ["H", 0.6667, 0.6667, 0.3056], ["H", 0.6667, 0.1667, 0.3056], ["H", 0.8333, 0.5, 0.3056], ["H", 0.0, 0.8333, 0.3056], ["H", 1.0, 0.3333, 0.3056], ["Ga", 0.0061, 0.5012, 0.001], ["Ga", 0.1602, 0.8332, 0.9997], ["Ga", 0.0013, 0.9973, 0.0011], ["Ga", 0.1586, 0.329, 0.9975], ["Ga", 0.3326, 0.6659, 0.9995], ["Ga", 0.3397, 0.1654, 0.9954], ["Ga", 0.499, 0.4993, 0.0001], ["Ga", 0.6675, 0.8285, 0.002], ["Ga", 0.4991, 0.9903, 0.9992], ["Ga", 0.6724, 0.3285, 0.9991], ["Ga", 0.8308, 0.6628, 0.0003], ["Ga", 0.828, 0.1612, 0.0034], ["N", 0.1694, 0.6719, 0.0123], ["N", 0.3331, 0.9972, 0.0106], ["N", 0.1719, 0.168, 0.0102], ["N", 0.3278, 0.4947, 0.0107], ["N", 0.5012, 0.8286, 0.0132], ["N", 0.5045, 0.3328, 0.0104], ["N", 0.6649, 0.6613, 0.0141], ["N", 0.8345, 0.997, 0.0128], ["N", 0.6584, 0.1597, 0.0132], ["N", 0.8358, 0.498, 0.0116], ["N", 0.995, 0.8286, 0.0133], ["N", 0.9967, 0.3292, 0.0133], ["Ga", 0.1676, 0.6682, 0.0494], ["Ga", 0.3336, 0.0003, 0.0484], ["Ga", 0.1689, 0.1681, 0.0482], ["Ga", 0.3323, 0.4991, 0.0487], ["Ga", 0.5, 0.833, 0.0498], ["Ga", 0.5004, 0.3327, 0.0484], ["Ga", 0.6665, 0.6657, 0.0503], ["Ga", 0.8337, 0.9992, 0.0501], ["Ga", 0.6645, 0.1657, 0.0499], ["Ga", 0.8335, 0.4997, 0.0492], ["Ga", 0.9993, 0.8323, 0.0499], ["Ga", 0.0007, 0.3333, 0.0499], ["N", 0.0, 0.5, 0.0618], ["N", 0.1667, 0.8333, 0.0618], ["N", 0.0, 0.0, 0.0618], ["N", 0.1667, 0.3333, 0.0618], ["N", 0.3333, 0.6667, 0.0618], ["N", 0.3333, 0.1667, 0.0618], ["N", 0.5, 0.5, 0.0618], ["N", 0.6667, 0.8333, 0.0618], ["N", 0.5, 0.0, 0.0618], ["N", 0.6667, 0.3333, 0.0618], ["N", 0.8333, 0.6667, 0.0618], ["N", 0.8333, 0.1667, 0.0618], ["Ga", 0.0, 0.5, 0.0992], ["Ga", 0.1667, 0.8333, 0.0992], ["Ga", 0.0, 0.0, 0.0992], ["Ga", 0.1667, 0.3333, 0.0992], ["Ga", 0.3333, 0.6667, 0.0992], ["Ga", 0.3333, 0.1667, 0.0992], ["Ga", 0.5, 0.5, 0.0992], ["Ga", 0.6667, 0.8333, 0.0992], ["Ga", 0.5, 0.0, 0.0992], ["Ga", 0.6667, 0.3333, 0.0992], ["Ga", 0.8333, 0.6667, 0.0992], ["Ga", 0.8333, 0.1667, 0.0992], ["N", 0.1667, 0.6667, 0.1114], ["N", 0.3333, 1.0, 0.1114], ["N", 0.1667, 0.1667, 0.1114], ["N", 0.3333, 0.5, 0.1114], ["N", 0.5, 0.8333, 0.1114], ["N", 0.5, 0.3333, 0.1114], ["N", 0.6667, 0.6667, 0.1114], ["N", 0.8333, 1.0, 0.1114], ["N", 0.6667, 0.1667, 0.1114], ["N", 0.8333, 0.5, 0.1114], ["N", 0.0, 0.8333, 0.1114], ["N", 1.0, 0.3333, 0.1114], ["Ga", 0.1667, 0.6667, 0.1487], ["Ga", 0.3333, 1.0, 0.1487], ["Ga", 0.1667, 0.1667, 0.1487], ["Ga", 0.3333, 0.5, 0.1487], ["Ga", 0.5, 0.8333, 0.1487], ["Ga", 0.5, 0.3333, 0.1487], ["Ga", 0.6667, 0.6667, 0.1487], ["Ga", 0.8333, 1.0, 0.1487], ["Ga", 0.6667, 0.1667, 0.1487], ["Ga", 0.8333, 0.5, 0.1487], ["Ga", 0.0, 0.8333, 0.1487], ["Ga", 1.0, 0.3333, 0.1487], ["N", 0.0, 0.5, 0.1609], ["N", 0.1667, 0.8333, 0.1609], ["N", 0.0, 0.0, 0.1609], ["N", 0.1667, 0.3333, 0.1609], ["N", 0.3333, 0.6667, 0.1609], ["N", 0.3333, 0.1667, 0.1609], ["N", 0.5, 0.5, 0.1609], ["N", 0.6667, 0.8333, 0.1609], ["N", 0.5, 0.0, 0.1609], ["N", 0.6667, 0.3333, 0.1609], ["N", 0.8333, 0.6667, 0.1609], ["N", 0.8333, 0.1667, 0.1609], ["Ga", 0.0, 0.5, 0.1983], ["Ga", 0.1667, 0.8333, 0.1983], ["Ga", 0.0, 0.0, 0.1983], ["Ga", 0.1667, 0.3333, 0.1983], ["Ga", 0.3333, 0.6667, 0.1983], ["Ga", 0.3333, 0.1667, 0.1983], ["Ga", 0.5, 0.5, 0.1983], ["Ga", 0.6667, 0.8333, 0.1983], ["Ga", 0.5, 0.0, 0.1983], ["Ga", 0.6667, 0.3333, 0.1983], ["Ga", 0.8333, 0.6667, 0.1983], ["Ga", 0.8333, 0.1667, 0.1983], ["N", 0.1667, 0.6667, 0.2105], ["N", 0.3333, 1.0, 0.2105], ["N", 0.1667, 0.1667, 0.2105], ["N", 0.3333, 0.5, 0.2105], ["N", 0.5, 0.8333, 0.2105], ["N", 0.5, 0.3333, 0.2105], ["N", 0.6667, 0.6667, 0.2105], ["N", 0.8333, 1.0, 0.2105], ["N", 0.6667, 0.1667, 0.2105], ["N", 0.8333, 0.5, 0.2105], ["N", 0.0, 0.8333, 0.2105], ["N", 1.0, 0.3333, 0.2105], ["H", 0.3333, 1.0, 0.23], ["H", 0.1667, 0.1667, 0.23], ["H", 0.3333, 0.5, 0.23], ["H", 0.5, 0.8333, 0.23], ["H", 0.6667, 0.6667, 0.23], ["H", 0.6667, 0.1667, 0.23], ["H", 0.8333, 0.5, 0.23], ["H", 0.0, 0.8333, 0.23], ["H", 1.0, 0.3333, 0.23], ["B", 0.8044, 0.2645, 0.9575], ["O", 0.4177, 0.6245, 0.6489], ["O", 0.2284, 0.0682, 0.8999], ["O", 0.6782, 0.7956, 0.9671], ["O", 0.7462, 0.3049, 0.8439], ["Ba", 0.4637, 0.9294, 0.7964], ["O", 0.6658, 0.486, 0.7953], ["Ba", 0.6753, 0.5007, 0.8457], ["O", 0.8445, 0.5783, 0.7048], ["O", 0.4382, 0.312, 0.6093], ["B", 0.2917, 0.194, 0.667], ["B", 0.653, 0.1669, 0.8425], ["O", 0.0508, 0.8985, 0.6673], ["Ba", 0.0767, 0.8548, 0.7629], ["Ba", 0.8045, 0.9572, 0.8563], ["O", 0.9981, 0.0295, 0.8936], ["B", 0.0152, 0.3501, 0.5699], ["O", 0.5472, 0.004, 0.5691], ["O", 0.3433, 0.8494, 0.7046], ["O", 0.8285, 0.8541, 0.6528], ["O", 0.6827, 0.254, 0.6601], ["O", 0.0407, 0.4221, 0.6288], ["O", 0.8904, 0.2385, 0.6561], ["O", 0.0465, 0.9069, 0.9271], ["O", 0.0548, 0.5058, 0.9677], ["O", 0.5193, 0.1186, 0.8542], ["O", 0.1405, 0.7108, 0.7298], ["B", 0.7306, 0.5786, 0.7027], ["B", 0.151, 0.9713, 0.6485], ["B", 0.0129, 0.3786, 0.6533], ["Ba", 0.7995, 0.8213, 0.6024], ["O", 0.0783, 0.4464, 0.6752], ["O", 0.2851, 0.0681, 0.6576], ["B", 0.5776, 0.0129, 0.894], ["Ba", 0.1129, 0.698, 0.6807], ["O", 0.7689, 0.1795, 0.6959], ["B", 0.0902, 0.1253, 0.8079], ["O", 0.7232, 0.322, 0.9639], ["O", 0.4298, 0.4956, 0.8617], ["Ba", 0.1477, 0.1967, 0.6064], ["O", 0.6355, 0.1886, 0.7821], ["B", 0.7533, 0.4878, 0.5818], ["O", 0.5132, 0.8089, 0.9306], ["B", 0.0531, 0.9082, 0.9538], ["O", 0.6013, 0.8006, 0.7907], ["B", 0.7699, 0.5331, 0.7811], ["O", 0.302, 0.7607, 0.6346], ["O", 0.4093, 0.2848, 0.6794], ["Ba", 0.9005, 0.3101, 0.8085], ["B", 0.9133, 0.8007, 0.6555], ["O", 0.1044, 0.3179, 0.9631], ["B", 0.524, 0.1845, 0.8774], ["O", 0.1239, 0.9472, 0.6237], ["B", 0.189, 0.4613, 0.7594], ["Ba", 0.8319, 0.01, 0.9335], ["O", 0.8191, 0.815, 0.809], ["B", 0.034, 0.386, 0.9567], ["O", 0.2213, 0.4433, 0.7371], ["O", 0.6469, 0.2928, 0.739], ["O", 0.9677, 0.0291, 0.7357], ["O", 0.001, 0.9803, 0.9661], ["B", 0.669, 0.666, 0.9652], ["Ba", 0.5525, 0.3601, 0.9343], ["O", 0.9909, 0.9993, 0.5738], ["O", 0.6186, 0.5761, 0.6977], ["Ba", 0.0501, 0.6522, 0.607], ["B", 0.4752, 0.7745, 0.9056], ["O", 0.1806, 0.2124, 0.6624], ["B", 0.4634, 0.812, 0.9552], ["O", 0.3769, 0.1711, 0.9615], ["O", 0.2042, 0.8302, 0.5723], ["O", 0.5396, 0.5434, 0.965], ["O", 0.9148, 0.3215, 0.9399], ["Ba", 0.3278, 0.4656, 0.691], ["B", 0.709, 0.8039, 0.7996], ["O", 0.0081, 0.4713, 0.5689], ["O", 0.4842, 0.4558, 0.5716], ["Ba", 0.2528, 0.2496, 0.8685], ["O", 0.3549, 0.1999, 0.5703], ["B", 0.3622, 0.6933, 0.6414], ["O", 0.6464, 0.7061, 0.8667], ["O", 0.332, 0.9211, 0.7477], ["O", 0.6874, 0.3611, 0.5691], ["O", 0.1218, 0.8468, 0.965], ["Ba", 0.9299, 0.0597, 0.6848], ["B", 0.6361, 0.2416, 0.7609], ["Ba", 0.3204, 0.9561, 0.931], ["O", 0.1393, 0.4774, 0.7797], ["O", 0.7716, 0.4855, 0.6072], ["O", 0.8147, 0.6206, 0.5703], ["O", 0.3615, 0.6925, 0.9651], ["B", 0.4355, 0.3287, 0.5837], ["O", 0.6426, 0.9661, 0.6064], ["B", 0.0804, 0.6844, 0.8157], ["O", 0.5035, 0.9442, 0.9645], ["Ba", 0.6227, 0.4557, 0.6472], ["Ba", 0.7679, 0.2416, 0.6108], ["O", 0.1428, 0.3561, 0.569], ["Ba", 0.3724, 0.0115, 0.6035], ["B", 0.6077, 0.9357, 0.5819], ["O", 0.8757, 0.5762, 0.7665], ["O", 0.5099, 0.2964, 0.8802], ["O", 0.4605, 0.8766, 0.8922], ["B", 0.9428, 0.112, 0.7483], ["O", 0.7892, 0.1464, 0.969], ["O", 0.7065, 0.0369, 0.8928], ["B", 0.776, 0.2263, 0.6718], ["O", 0.1358, 0.0865, 0.7897], ["O", 0.6757, 0.0727, 0.8295], ["B", 0.277, 0.8254, 0.728], ["O", 0.1824, 0.7917, 0.8058], ["Ba", 0.4986, 0.1129, 0.7013], ["B", 0.5108, 0.6198, 0.8732], ["O", 0.893, 0.2216, 0.5694], ["O", 0.9143, 0.1976, 0.7587], ["O", 0.5445, 0.12, 0.8989], ["O", 0.9758, 0.5781, 0.8245], ["O", 0.895, 0.6768, 0.6481], ["O", 0.0486, 0.168, 0.8267], ["O", 0.7875, 0.6547, 0.9654], ["B", 0.0913, 0.0052, 0.9061], ["O", 0.4545, 0.6557, 0.8947], ["Ba", 0.9358, 0.4319, 0.7303], ["O", 0.6332, 0.8395, 0.5691]]}, "structure_after_r2scan": {"lattice_angstrom": [[9.567, 5.524, 0.0], [-9.567, 5.524, 0.0], [0.0, 0.0, 52.387]], "sites_fractional": [["Ga", 0.9997, 0.5008, 0.5336], ["Ga", 0.169, 0.8359, 0.5391], ["Ga", 0.999, 0.0003, 0.5397], ["Ga", 0.1665, 0.3341, 0.5344], ["Ga", 0.3323, 0.6669, 0.5294], ["Ga", 0.3363, 0.1723, 0.5354], ["Ga", 0.5007, 0.4953, 0.5372], ["Ga", 0.6636, 0.835, 0.535], ["Ga", 0.5031, 0.0016, 0.5357], ["Ga", 0.6697, 0.3369, 0.5345], ["Ga", 0.8336, 0.6641, 0.5355], ["Ga", 0.8381, 0.17, 0.5352], ["N", 0.1664, 0.669, 0.5232], ["N", 0.3359, 0.0031, 0.5247], ["N", 0.1657, 0.1665, 0.5241], ["N", 0.3366, 0.5008, 0.5236], ["N", 0.4977, 0.8344, 0.5221], ["N", 0.5029, 0.335, 0.5224], ["N", 0.6647, 0.6665, 0.5246], ["N", 0.833, 0.0007, 0.524], ["N", 0.6699, 0.1689, 0.5237], ["N", 0.8359, 0.5017, 0.522], ["N", 0.0012, 0.8341, 0.5251], ["N", 0.0019, 0.3352, 0.5214], ["Ga", 0.165, 0.6677, 0.4855], ["Ga", 0.3333, 0.0002, 0.4869], ["Ga", 0.1656, 0.1654, 0.4866], ["Ga", 0.3341, 0.4984, 0.4856], ["Ga", 0.5013, 0.8352, 0.485], ["Ga", 0.5002, 0.3333, 0.4858], ["Ga", 0.6663, 0.6662, 0.4867], ["Ga", 0.8347, 0.0007, 0.4866], ["Ga", 0.6675, 0.1673, 0.4863], ["Ga", 0.8333, 0.5003, 0.4854], ["Ga", 0.0006, 0.8342, 0.4874], ["Ga", 0.9999, 0.3332, 0.4851], ["N", 0.0, 0.5, 0.4738], ["N", 0.1667, 0.8333, 0.4738], ["N", 0.0, 0.0, 0.4738], ["N", 0.1667, 0.3333, 0.4738], ["N", 0.3333, 0.6667, 0.4738], ["N", 0.3333, 0.1667, 0.4738], ["N", 0.5, 0.5, 0.4738], ["N", 0.6667, 0.8333, 0.4738], ["N", 0.5, 0.0, 0.4738], ["N", 0.6667, 0.3333, 0.4738], ["N", 0.8333, 0.6667, 0.4738], ["N", 0.8333, 0.1667, 0.4738], ["Ga", 0.0, 0.5, 0.4364], ["Ga", 0.1667, 0.8333, 0.4364], ["Ga", 0.0, 0.0, 0.4364], ["Ga", 0.1667, 0.3333, 0.4364], ["Ga", 0.3333, 0.6667, 0.4364], ["Ga", 0.3333, 0.1667, 0.4364], ["Ga", 0.5, 0.5, 0.4364], ["Ga", 0.6667, 0.8333, 0.4364], ["Ga", 0.5, 0.0, 0.4364], ["Ga", 0.6667, 0.3333, 0.4364], ["Ga", 0.8333, 0.6667, 0.4364], ["Ga", 0.8333, 0.1667, 0.4364], ["N", 0.1667, 0.6667, 0.4242], ["N", 0.3333, 1.0, 0.4242], ["N", 0.1667, 0.1667, 0.4242], ["N", 0.3333, 0.5, 0.4242], ["N", 0.5, 0.8333, 0.4242], ["N", 0.5, 0.3333, 0.4242], ["N", 0.6667, 0.6667, 0.4242], ["N", 0.8333, 1.0, 0.4242], ["N", 0.6667, 0.1667, 0.4242], ["N", 0.8333, 0.5, 0.4242], ["N", 0.0, 0.8333, 0.4242], ["N", 1.0, 0.3333, 0.4242], ["Ga", 0.1667, 0.6667, 0.3869], ["Ga", 0.3333, 1.0, 0.3869], ["Ga", 0.1667, 0.1667, 0.3869], ["Ga", 0.3333, 0.5, 0.3869], ["Ga", 0.5, 0.8333, 0.3869], ["Ga", 0.5, 0.3333, 0.3869], ["Ga", 0.6667, 0.6667, 0.3869], ["Ga", 0.8333, 1.0, 0.3869], ["Ga", 0.6667, 0.1667, 0.3869], ["Ga", 0.8333, 0.5, 0.3869], ["Ga", 0.0, 0.8333, 0.3869], ["Ga", 1.0, 0.3333, 0.3869], ["N", 0.0, 0.5, 0.3746], ["N", 0.1667, 0.8333, 0.3746], ["N", 0.0, 0.0, 0.3746], ["N", 0.1667, 0.3333, 0.3746], ["N", 0.3333, 0.6667, 0.3746], ["N", 0.3333, 0.1667, 0.3746], ["N", 0.5, 0.5, 0.3746], ["N", 0.6667, 0.8333, 0.3746], ["N", 0.5, 0.0, 0.3746], ["N", 0.6667, 0.3333, 0.3746], ["N", 0.8333, 0.6667, 0.3746], ["N", 0.8333, 0.1667, 0.3746], ["Ga", 0.0, 0.5, 0.3373], ["Ga", 0.1667, 0.8333, 0.3373], ["Ga", 0.0, 0.0, 0.3373], ["Ga", 0.1667, 0.3333, 0.3373], ["Ga", 0.3333, 0.6667, 0.3373], ["Ga", 0.3333, 0.1667, 0.3373], ["Ga", 0.5, 0.5, 0.3373], ["Ga", 0.6667, 0.8333, 0.3373], ["Ga", 0.5, 0.0, 0.3373], ["Ga", 0.6667, 0.3333, 0.3373], ["Ga", 0.8333, 0.6667, 0.3373], ["Ga", 0.8333, 0.1667, 0.3373], ["N", 0.1667, 0.6667, 0.3251], ["N", 0.3333, 1.0, 0.3251], ["N", 0.1667, 0.1667, 0.3251], ["N", 0.3333, 0.5, 0.3251], ["N", 0.5, 0.8333, 0.3251], ["N", 0.5, 0.3333, 0.3251], ["N", 0.6667, 0.6667, 0.3251], ["N", 0.8333, 1.0, 0.3251], ["N", 0.6667, 0.1667, 0.3251], ["N", 0.8333, 0.5, 0.3251], ["N", 0.0, 0.8333, 0.3251], ["N", 1.0, 0.3333, 0.3251], ["H", 0.3333, 1.0, 0.3056], ["H", 0.1667, 0.1667, 0.3056], ["H", 0.3333, 0.5, 0.3056], ["H", 0.5, 0.8333, 0.3056], ["H", 0.6667, 0.6667, 0.3056], ["H", 0.6667, 0.1667, 0.3056], ["H", 0.8333, 0.5, 0.3056], ["H", 0.0, 0.8333, 0.3056], ["H", 1.0, 0.3333, 0.3056], ["Ga", 0.0069, 0.5036, 0.0008], ["Ga", 0.1642, 0.8377, 0.9993], ["Ga", 0.0026, 0.9989, 0.0008], ["Ga", 0.1602, 0.3313, 0.9979], ["Ga", 0.3348, 0.6668, 0.9999], ["Ga", 0.3406, 0.1698, 0.9969], ["Ga", 0.5036, 0.5034, 0.0013], ["Ga", 0.6684, 0.8323, 0.0016], ["Ga", 0.4981, 0.9916, 0.0002], ["Ga", 0.6727, 0.3301, 0.998], ["Ga", 0.8331, 0.6658, 0.0004], ["Ga", 0.8279, 0.162, 0.0028], ["N", 0.1714, 0.6743, 0.0119], ["N", 0.3341, 0.0004, 0.0113], ["N", 0.1712, 0.1699, 0.0107], ["N", 0.3299, 0.496, 0.0111], ["N", 0.5024, 0.8301, 0.0135], ["N", 0.5078, 0.3362, 0.0109], ["N", 0.6687, 0.6671, 0.0143], ["N", 0.836, 0.9992, 0.0126], ["N", 0.6597, 0.1618, 0.0129], ["N", 0.8364, 0.4998, 0.0113], ["N", 0.9984, 0.8313, 0.0129], ["N", 0.997, 0.3307, 0.0129], ["Ga", 0.1678, 0.6688, 0.0492], ["Ga", 0.3333, 0.0004, 0.0487], ["Ga", 0.1684, 0.1682, 0.0485], ["Ga", 0.3323, 0.4992, 0.049], ["Ga", 0.5003, 0.8331, 0.05], ["Ga", 0.5013, 0.3331, 0.0486], ["Ga", 0.6671, 0.6668, 0.0504], ["Ga", 0.8338, 0.9995, 0.0499], ["Ga", 0.6647, 0.1663, 0.0497], ["Ga", 0.8332, 0.4997, 0.049], ["Ga", 0.9998, 0.8327, 0.0497], ["Ga", 0.0004, 0.3333, 0.0497], ["N", 0.0, 0.5, 0.0618], ["N", 0.1667, 0.8333, 0.0618], ["N", 0.0, 0.0, 0.0618], ["N", 0.1667, 0.3333, 0.0618], ["N", 0.3333, 0.6667, 0.0618], ["N", 0.3333, 0.1667, 0.0618], ["N", 0.5, 0.5, 0.0618], ["N", 0.6667, 0.8333, 0.0618], ["N", 0.5, 0.0, 0.0618], ["N", 0.6667, 0.3333, 0.0618], ["N", 0.8333, 0.6667, 0.0618], ["N", 0.8333, 0.1667, 0.0618], ["Ga", 0.0, 0.5, 0.0992], ["Ga", 0.1667, 0.8333, 0.0992], ["Ga", 0.0, 0.0, 0.0992], ["Ga", 0.1667, 0.3333, 0.0992], ["Ga", 0.3333, 0.6667, 0.0992], ["Ga", 0.3333, 0.1667, 0.0992], ["Ga", 0.5, 0.5, 0.0992], ["Ga", 0.6667, 0.8333, 0.0992], ["Ga", 0.5, 0.0, 0.0992], ["Ga", 0.6667, 0.3333, 0.0992], ["Ga", 0.8333, 0.6667, 0.0992], ["Ga", 0.8333, 0.1667, 0.0992], ["N", 0.1667, 0.6667, 0.1114], ["N", 0.3333, 1.0, 0.1114], ["N", 0.1667, 0.1667, 0.1114], ["N", 0.3333, 0.5, 0.1114], ["N", 0.5, 0.8333, 0.1114], ["N", 0.5, 0.3333, 0.1114], ["N", 0.6667, 0.6667, 0.1114], ["N", 0.8333, 1.0, 0.1114], ["N", 0.6667, 0.1667, 0.1114], ["N", 0.8333, 0.5, 0.1114], ["N", 0.0, 0.8333, 0.1114], ["N", 1.0, 0.3333, 0.1114], ["Ga", 0.1667, 0.6667, 0.1487], ["Ga", 0.3333, 1.0, 0.1487], ["Ga", 0.1667, 0.1667, 0.1487], ["Ga", 0.3333, 0.5, 0.1487], ["Ga", 0.5, 0.8333, 0.1487], ["Ga", 0.5, 0.3333, 0.1487], ["Ga", 0.6667, 0.6667, 0.1487], ["Ga", 0.8333, 1.0, 0.1487], ["Ga", 0.6667, 0.1667, 0.1487], ["Ga", 0.8333, 0.5, 0.1487], ["Ga", 0.0, 0.8333, 0.1487], ["Ga", 1.0, 0.3333, 0.1487], ["N", 0.0, 0.5, 0.1609], ["N", 0.1667, 0.8333, 0.1609], ["N", 0.0, 0.0, 0.1609], ["N", 0.1667, 0.3333, 0.1609], ["N", 0.3333, 0.6667, 0.1609], ["N", 0.3333, 0.1667, 0.1609], ["N", 0.5, 0.5, 0.1609], ["N", 0.6667, 0.8333, 0.1609], ["N", 0.5, 0.0, 0.1609], ["N", 0.6667, 0.3333, 0.1609], ["N", 0.8333, 0.6667, 0.1609], ["N", 0.8333, 0.1667, 0.1609], ["Ga", 0.0, 0.5, 0.1983], ["Ga", 0.1667, 0.8333, 0.1983], ["Ga", 0.0, 0.0, 0.1983], ["Ga", 0.1667, 0.3333, 0.1983], ["Ga", 0.3333, 0.6667, 0.1983], ["Ga", 0.3333, 0.1667, 0.1983], ["Ga", 0.5, 0.5, 0.1983], ["Ga", 0.6667, 0.8333, 0.1983], ["Ga", 0.5, 0.0, 0.1983], ["Ga", 0.6667, 0.3333, 0.1983], ["Ga", 0.8333, 0.6667, 0.1983], ["Ga", 0.8333, 0.1667, 0.1983], ["N", 0.1667, 0.6667, 0.2105], ["N", 0.3333, 1.0, 0.2105], ["N", 0.1667, 0.1667, 0.2105], ["N", 0.3333, 0.5, 0.2105], ["N", 0.5, 0.8333, 0.2105], ["N", 0.5, 0.3333, 0.2105], ["N", 0.6667, 0.6667, 0.2105], ["N", 0.8333, 1.0, 0.2105], ["N", 0.6667, 0.1667, 0.2105], ["N", 0.8333, 0.5, 0.2105], ["N", 0.0, 0.8333, 0.2105], ["N", 1.0, 0.3333, 0.2105], ["H", 0.3333, 1.0, 0.23], ["H", 0.1667, 0.1667, 0.23], ["H", 0.3333, 0.5, 0.23], ["H", 0.5, 0.8333, 0.23], ["H", 0.6667, 0.6667, 0.23], ["H", 0.6667, 0.1667, 0.23], ["H", 0.8333, 0.5, 0.23], ["H", 0.0, 0.8333, 0.23], ["H", 1.0, 0.3333, 0.23], ["B", 0.8037, 0.2637, 0.9572], ["O", 0.4064, 0.625, 0.6479], ["O", 0.2567, 0.1502, 0.9079], ["O", 0.6775, 0.8051, 0.9661], ["O", 0.7486, 0.253, 0.8429], ["Ba", 0.4603, 0.9069, 0.7944], ["O", 0.6864, 0.4948, 0.8051], ["Ba", 0.6988, 0.4539, 0.8541], ["O", 0.8357, 0.6024, 0.7116], ["O", 0.4165, 0.3137, 0.6095], ["B", 0.2697, 0.1869, 0.6665], ["B", 0.6684, 0.1177, 0.8361], ["O", 0.0288, 0.8916, 0.6677], ["Ba", 0.0569, 0.8261, 0.7662], ["Ba", 0.8271, 0.9337, 0.8541], ["O", 0.0248, 0.0462, 0.8912], ["B", 0.0111, 0.3517, 0.5701], ["O", 0.5381, 0.0006, 0.5704], ["O", 0.3321, 0.857, 0.7067], ["O", 0.7992, 0.8219, 0.6528], ["O", 0.6698, 0.2618, 0.66], ["O", 0.0312, 0.3973, 0.625], ["O", 0.8735, 0.2395, 0.6552], ["O", 0.0778, 0.9396, 0.9266], ["O", 0.0536, 0.5066, 0.9674], ["O", 0.5214, 0.0476, 0.8418], ["O", 0.1295, 0.6986, 0.7308], ["B", 0.7177, 0.5842, 0.7049], ["B", 0.127, 0.9646, 0.6487], ["B", 0.0014, 0.3726, 0.6503], ["Ba", 0.7968, 0.8182, 0.6018], ["O", 0.0688, 0.4536, 0.6708], ["O", 0.2624, 0.0606, 0.6574], ["B", 0.5709, 0.9598, 0.8858], ["Ba", 0.1065, 0.7025, 0.682], ["O", 0.7612, 0.1935, 0.6957], ["B", 0.1055, 0.1175, 0.804], ["O", 0.7254, 0.3224, 0.9636], ["O", 0.4787, 0.4698, 0.879], ["Ba", 0.1321, 0.2027, 0.6072], ["O", 0.6233, 0.181, 0.7839], ["B", 0.7465, 0.4894, 0.5818], ["O", 0.4848, 0.8234, 0.9291], ["B", 0.0733, 0.9286, 0.9535], ["O", 0.6161, 0.7988, 0.782], ["B", 0.7778, 0.5083, 0.7896], ["O", 0.2903, 0.7631, 0.6351], ["O", 0.3886, 0.2802, 0.6783], ["Ba", 0.9155, 0.2956, 0.8063], ["B", 0.8944, 0.7821, 0.6566], ["O", 0.1158, 0.3275, 0.9628], ["B", 0.4976, 0.1066, 0.8638], ["O", 0.0979, 0.9392, 0.6239], ["B", 0.1803, 0.4386, 0.7577], ["Ba", 0.8391, 0.0155, 0.9318], ["O", 0.8483, 0.8403, 0.7985], ["B", 0.0377, 0.3887, 0.9565], ["O", 0.1796, 0.4226, 0.7336], ["O", 0.6282, 0.2801, 0.7404], ["O", 0.9379, 0.0243, 0.7327], ["O", 0.0081, 0.9886, 0.9656], ["B", 0.6771, 0.6788, 0.9652], ["Ba", 0.4526, 0.3765, 0.932], ["O", 0.9881, 0.0011, 0.5737], ["O", 0.6019, 0.5639, 0.6968], ["Ba", 0.0402, 0.6447, 0.6074], ["B", 0.4958, 0.7573, 0.9075], ["O", 0.1563, 0.2029, 0.6626], ["B", 0.4517, 0.8099, 0.9554], ["O", 0.373, 0.1828, 0.963], ["O", 0.1908, 0.8255, 0.5727], ["O", 0.5497, 0.5533, 0.9668], ["O", 0.9185, 0.3187, 0.9399], ["Ba", 0.3069, 0.4595, 0.6893], ["B", 0.7316, 0.8192, 0.7903], ["O", 0.0021, 0.4718, 0.5689], ["O", 0.4789, 0.4574, 0.5716], ["Ba", 0.2658, 0.2499, 0.8637], ["O", 0.3496, 0.2009, 0.5703], ["B", 0.3513, 0.6948, 0.6408], ["O", 0.6899, 0.6869, 0.8723], ["O", 0.3166, 0.8986, 0.7518], ["O", 0.6823, 0.3622, 0.5692], ["O", 0.1408, 0.8655, 0.9643], ["Ba", 0.8984, 0.0442, 0.6826], ["B", 0.6213, 0.2298, 0.7624], ["Ba", 0.3514, 0.9955, 0.931], ["O", 0.1682, 0.4524, 0.7811], ["O", 0.7603, 0.4882, 0.6074], ["O", 0.8119, 0.6217, 0.5701], ["O", 0.3678, 0.6842, 0.9654], ["B", 0.4231, 0.3295, 0.5838], ["O", 0.6425, 0.9641, 0.607], ["B", 0.0797, 0.6611, 0.8198], ["O", 0.4853, 0.9383, 0.9659], ["Ba", 0.6061, 0.4621, 0.6467], ["Ba", 0.7506, 0.2372, 0.6096], ["O", 0.1396, 0.3594, 0.5688], ["Ba", 0.35, 0.01, 0.6031], ["B", 0.6032, 0.934, 0.5826], ["O", 0.8742, 0.523, 0.7743], ["O", 0.471, 0.2109, 0.864], ["O", 0.4801, 0.8135, 0.885], ["B", 0.9177, 0.1079, 0.7459], ["O", 0.7864, 0.1423, 0.9683], ["O", 0.7076, 0.0121, 0.8879], ["B", 0.7647, 0.2353, 0.6713], ["O", 0.1507, 0.0815, 0.7854], ["O", 0.714, 0.0423, 0.8229], ["B", 0.2648, 0.8173, 0.7302], ["O", 0.1701, 0.7687, 0.8081], ["Ba", 0.4862, 0.1198, 0.7007], ["B", 0.5684, 0.6068, 0.8844], ["O", 0.8895, 0.2223, 0.5698], ["O", 0.896, 0.1954, 0.7575], ["O", 0.5061, 0.0425, 0.8863], ["O", 0.9859, 0.5537, 0.8308], ["O", 0.8873, 0.6602, 0.6513], ["O", 0.0662, 0.1577, 0.8235], ["O", 0.7987, 0.6753, 0.9659], ["B", 0.1192, 0.0498, 0.9081], ["O", 0.5317, 0.6565, 0.9075], ["Ba", 0.9152, 0.422, 0.7291], ["O", 0.6293, 0.8395, 0.5692]]}, "definitions": "The barrier for holes is the channel's valence edge less the insulator's, and that for electrons is the insulator's conduction edge less the channel's. By our own rule, the glass's valence edge passes over one filled level for every 20 anions, which in oxides usually puts it 0.2 to 0.7 eV under the highest, and with nitrogen can put it further. Its conduction edge passes over up to as many empty levels that are spread over fewer than ten atoms.", "run_times": ["r²SCAN and HSE06 on the channel's crystal (4 atoms): 11 s on 16 vCPUs (Intel Xeon).", "melt, quench and vibrations of the glass with PET-MAD, 6 runs (115 atoms): 2,493 to 4,988 s each on 4 vCPUs (AMD EPYC).", "r²SCAN relaxation of the glass in the DFT code, 6 runs (115 atoms): 607 to 1,363 s each on 16 vCPUs (Intel Xeon).", "levels of the glass in the DFT code, once with HSE06 and twice with dielectric-dependent PBE0, 6 runs (115 atoms): 420 to 1,497 s each on 16 vCPUs (Intel Xeon).", "melt and quench of the insulator on the channel with PET-MAD, 10 runs (292 atoms): 1,234 to 1,642 s each on 16 vCPUs (AMD EPYC).", "r²SCAN relaxation of the stack in the DFT code, 10 runs (382 atoms): 577 to 1,642 s each on 16 vCPUs (Intel Xeon)."]}